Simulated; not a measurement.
{"fragment": "cyclo[CH(SiH3)CHCHCHCH]", "formula": "SiC5H8", "face": "Mo₅Si₃(110)", "about": "Part of a network of reactions for the thermal atomic layer deposition of Mo5Si3 on itself. The slab was cut from the crystal at rev-vdW-DF2's lattice (a = 9.661, c = 4.905 Å), and is 6.8 Å thick, with its lowest 39% of atoms held and Si outermost. In rev-vdW-DF2 it had the lowest surface energy of 18 endings of 3 low-index faces that aren't polar, each in its smallest cell, at chemical potentials midway between those of the film's equilibria with its two neighbouring solids. In rev-vdW-DF2's tests of this slab with Cl, CO and an adatom, a finer k-mesh than the energies' moved an energy of adsorption by up to 0.01 eV (0.7%), a wider cell (where the site was the same) by 0.010 eV (0.5%), and more held layers by 0.11 eV (5.8%), where the percentages are of those energies' mean size.", "method": "Plane-wave PAW DFT. rev-vdW-DF2 made the structures and vibrations, from starts that learned potentials proposed, and r²SCAN+rVV10, optB88-vdW and RPBE are single points on those structures. optB88-vdW is close kin to rev-vdW-DF2, so their agreement shows little, and RPBE has no dispersion, so it binds large fragments too weakly. A star marks what is adsorbed. Each fragment is alone in its cell on a clean face, where a film that grows is crowded and rough. Energies are electronic, with no zero-point energy unless they say so. The slab is Mo30Si24, with its lowest 21 atoms held, in a cell of 1.01 nm² by 25 Å, with a dipole correction. Its k-mesh is 2×2 shifted for structures and 3×3 for energies, which are extrapolated from a Gaussian smearing of 0.2 eV. Each energy had a search for lower electronic states. rev-vdW-DF2's also tested for a magnet, and the other methods have spin only where it found one. Free molecules and solids were relaxed in rev-vdW-DF2 too, in cells and meshes of their own, and each method has one cutoff for them and the slab. Atoms count as bonded within 1.22 times the sum of their covalent radii plus 0.1 Å, and hollows of different stacking aren't told apart. Wavenumbers are with the slab held still, so by the reduced mass the stretch of a bond to one of its atoms is too low, by up to about half where that atom is much the lighter.", "search": "The learned potential PET-MAD relaxed 112 starts, which were made by bringing the free molecule down onto the face, and as that could put its centre on the slab, 72 more that were docked. It then tried 96 changes to the lowest. Another learned potential relaxed 144 more starts. DFT relaxed 5 of the proposed structures.", "known_errors": ["Against 9 binding energies of H, O and small molecules on Ru, Rh and Ir, derived from measurements, the mean absolute error was 0.33 eV (29% of the mean size) in rev-vdW-DF2, 0.49 (43%) in r²SCAN+rVV10, 0.33 (29%) in optB88-vdW and 0.29 (25%) in RPBE. In rev-vdW-DF2, all of them were too strong. RPBE's error is mostly that of NH₃ and two alkanes, which it binds too weakly or not at all. In rev-vdW-DF2, 7 differences between them of over 0.2 eV (0.61 on average) were 25% off, and 100% had the right sign. So rev-vdW-DF2 missed our pass mark (0.2 eV and 25%, with differences under 50% off and 85% right in sign). Trends between faces are barely tested. No measured case had a halogen, a precursor or a large ligand, or was on Mo or a compound.", "A random 75 early fragments were searched again, about three times as hard and from another seed. In rev-vdW-DF2 that found a state over 0.1 eV lower (3% of a mean formation energy) in 6 of them, by at most 0.8 eV. The larger ones among them had had about 50 to 65 starts on PET-MAD, where later ones have 112."], "first_starts_that_became_something_else_on_PET-MAD": {"cyclo[CH(SiH2)CHCHCHCH]* + H*": 26}, "adsorption_energy_eV": {"reaction": "cyclo[CH(SiH3)CHCHCHCH](g) → cyclo[CH(SiH3)CHCHCHCH]*", "rev-vdW-DF2": -1.77, "r²SCAN+rVV10": -1.96, "optB88-vdW": -1.64, "RPBE": -0.39, "range": "1.57 eV, 109% of their mean size (0.32 eV without RPBE)", "signs": "agree"}, "formation_energy_eV": {"reaction": "SiH4(g) + 5 CH4(g) → cyclo[CH(SiH3)CHCHCHCH]* + 8 H2(g)", "rev-vdW-DF2": 4.22, "r²SCAN+rVV10": 4.81, "optB88-vdW": 4.33, "RPBE": 6.28, "range": "2.06 eV, 42% of their mean size (0.59 eV without RPBE)", "signs": "agree"}, "desorption": {"about": "Whole, by detailed balance with an ideal gas, assuming that every collision sticks with no barrier, on 15 sites a nm². It may react sooner. The adsorbate's atoms vibrate harmonically on a rigid slab, with imaginary modes and those under 50 cm⁻¹ raised to that, which understates the entropy of what is loosely bound.", "°C": [200, 300, 400], "rev-vdW-DF2_zero_point_change_on_adsorbing_eV": -0.03, "free_energy_of_adsorption_at_10_Pa_eV": {"rev-vdW-DF2": [-0.3, 0.02, 0.33], "r²SCAN+rVV10": [-0.49, -0.17, 0.14], "optB88-vdW": [-0.17, 0.15, 0.46]}, "log10_rate_constant_per_s": {"rev-vdW-DF2": [0.7, 4.0, 6.3], "r²SCAN+rVV10": [-1.3, 2.4, 4.9], "optB88-vdW": [2.1, 5.2, 7.3], "range": [3.4, 2.8, 2.4]}, "unbound_at_this_structure_or_too_weakly_bound_for_a_rate_in": ["RPBE"]}, "in_rev-vdW-DF2": {"bonded": "Si to 2 Mo; H to 1 Mo and 1 Si; H to 1 Mo; C to 1 Si (×2)", "bonds_to_the_slab_Å": {"Si1–Mo(s)": [2.47, 2.71], "H2–Si(s)": [1.82], "H2–Mo(s)": [1.82], "H3–Mo(s)": [1.9], "C11–Si(s)": [1.97], "C13–Si(s)": [1.96]}, "own_bonds_Å": {"Si1–H2": 1.9, "Si1–H3": 1.63, "Si1–H4": 1.5, "Si1–C5": 1.94, "C5–C7": 1.5, "C7–C9": 1.34, "C9–C11": 1.49, "C5–C13": 1.58, "C11–C13": 1.56}, "bader_charge_e": -1.5, "bader_charges_e": {"Si1": 1.81, "C5": -0.6, "C7": -0.05, "C9": -0.05, "C11": -0.55, "C13": -0.57}, "work_function_eV": {"clean": 4.92, "with_it": 4.26}, "d_band_centre_of_the_bonded_atoms_when_clean_eV": -0.32, "largest_move_of_a_slab_atom_Å": 0.21, "wavenumbers_cm-1": "88 107 182 192 260 295 342 375 448 498 558 600 618 628 714 719 734 767 808 848 904 921 982 1001 1013 1055 1098 1104 1143 1208 1220 1250 1318 1412 1448 1574 2078 2869 2937 2972 3071 3096", "poses_and_their_eV_above_it_on_the_structures_mesh": [["Si to 2 Mo; H to 1 Mo and 1 Si; H to 1 Mo; C to 1 Si (×2)", 0.0], ["Si to 2 Mo; H to 1 Mo (×2); C to 1 Si (×3); C to 1 Mo", 0.19]], "structure_Å": "Si1 0.00 0.00 1.29; H2 -1.71 -0.45 0.61; H3 1.36 0.86 1.04; H4 -0.71 0.95 2.21; C5 0.31 -1.61 2.34; H6 -0.05 -1.28 3.34; C7 1.72 -2.08 2.45; H8 2.55 -1.41 2.68; C9 1.85 -3.41 2.28; H10 2.79 -3.96 2.35; C11 0.56 -4.07 1.93; H12 0.28 -4.91 2.59; C13 -0.49 -2.91 1.92; H14 -1.31 -3.10 2.63; Mo(s) 1.19 1.24 -0.82; Mo(s) -0.80 -0.64 -0.96; Si(s) -3.13 -1.41 0.00; Si(s) 0.61 -4.75 0.09; Si(s) -1.21 -3.04 0.11"}, "doubts": ["Some of these results are doubtful; see the notes after them."], "notes_on_the_results": {"doubts": ["In DFT 3 of its 5 starts didn't stay whole, and the lowest of those became cyclo[CH(SiH2)CHCHCHCH]* + H*, so this minimum may be a high and short-lived one, whose energy is no guide to how strongly the face binds it."]}, "run_times": ["a search for a fragment's poses with the learned potential PET-MAD (68 atoms): 854 s on 16 vCPUs (AMD EPYC).", "relaxations with a learned potential, and not DFT (68 atoms): 31 s on one shared H100.", "rev-vdW-DF2 relaxation of a slab, 6 runs (54 to 68 atoms): 20 to 130 s each on 16 vCPUs (AMD EPYC, Intel Xeon).", "rev-vdW-DF2 single point on a slab, with a search for lower electronic states, 3 runs (54 to 68 atoms): 17 to 322 s each on 16 vCPUs (AMD EPYC, Intel Xeon).", "r²SCAN+rVV10 single point on a slab, with a search for lower electronic states, 2 runs (54 to 68 atoms): 51 to 201 s each on 16 vCPUs (AMD EPYC, Intel Xeon).", "optB88-vdW single point on a slab, with a search for lower electronic states, 2 runs (54 to 68 atoms): 41 to 93 s each on 16 vCPUs (Intel Xeon).", "RPBE single point on a slab, with a search for lower electronic states, 2 runs (54 to 68 atoms): 31 to 41 s each on 16 vCPUs (AMD EPYC, Intel Xeon).", "rev-vdW-DF2 force constants of an adsorbate by finite differences in the DFT code, 3 runs (68 atoms): 248 to 553 s each on 16 vCPUs (AMD EPYC, Intel Xeon)."]}